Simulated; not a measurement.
{"formula": "Cs2Ag2HfS4", "space_group": "C222", "property": "lattice thermal conductivity", "of": {"temperature_K": 600}, "method": {"name": "the phonons' Boltzmann equation with three-phonon, four-phonon and isotope scattering, and wave-like tunnelling between branches, on forces from r²SCAN+rVV10", "program": "The DFT code, phono3py 4.13 and FourPhonon 1.3, with our own scripts for the force constants", "known_error": "In our tests near 300 K, some in PBEsol, crystals that were too anharmonic for this method or had imaginary modes came out at 0.3 to 4 times the measured value."}, "notes": ["The crystal is taken as perfectly ordered, and any mixing of its elements on one kind of site, as in a solid solution, would usually lower the conductivity, and greatly if their masses differ widely.", "An element's sites are numbered in the order in which the structure lists them.", "Wavevectors q are in the reciprocal axes of the conventional cell.", "The values leave out spin–orbit coupling.", "The remaining notes are on the crystal's structure and ground state.", "r²SCAN+rVV10 puts Cu's and Ag's filled d levels too high, so such a compound's gap is typically 0.6 to 1.1 eV too narrow, and can close."], "caution": "Some of these results are doubtful; see the notes after them.", "values": {"conductivity_W_per_m_K": null}, "structure": {"cell": {"a": 6.102, "b": 13.798, "c": 6.087}, "sites": [["Cs", "4k", 0.25, 0.25, 0.2731], ["Ag", "2a", 0, 0, 0], ["Ag", "2c", 0.5, 0, 0.5], ["Hf", "2b", 0, 0.5, 0], ["S", "8l", 0.2262, 0.3979, 0.7752]], "relaxed_in": "r²SCAN+rVV10", "starting_structure": "a calculated one, made by putting other elements into a structure from the Materials Project or the Crystallography Open Database and relaxing it with the learned potential PET-OMat"}, "ground_state": {"method": "r²SCAN+rVV10", "program": "dft", "energy_above_hull_meV_per_atom": 0, "magnetic_order": "none"}, "notes_on_the_results": {"notes": ["The conductivity isn't settled, since at 600 K the calculated widths of its phonons are on average 11.3% of their frequencies, and we trust this perturbation theory only up to 8%. Without four-phonon scattering, whose calculated rates are unsure once they are so high, the mean width would be 7.5%. The fitted force constants give no imaginary phonon.", "The solution itself came to 0.37 W/(m K), as a mean over directions. That and the figures below may be far off, and count as no values. In our tests, crystals that were too anharmonic mostly came out at 0.4 to 0.9 times their measured conductivities, but CuI at 4 times. The force constants were fitted to the forces in 158 randomly displaced supercells, with Born charges found by perturbation theory with r²SCAN.", "By direction, the solution came to 0.39 W/(m K) along a, 0.26 along b and 0.46 along c.", "The heat capacity is 1.43 MJ/(m³ K). In displacements as large as classical thermal motion's, the cubic forces are 29% of the harmonic ones. The strongest bonds set that figure, which says little of a loosely held atom. Over all the modes, most of which carry little heat, the phonons' widths are on average 11.3% of their frequencies, and would be 7.5% without four-phonon scattering. Four-phonon collisions make 28% of the scattering of those that carry the heat.", "Half of the heat is carried by phonons below 27 cm⁻¹, and nine tenths below 93, in a spectrum that reaches 370 and whose widest gap runs from 253 to 344. Half is carried by free paths of over 4.1 nm, in modes that hold 1.0% of the heat capacity. Half is carried by phonons that are faster than 1.5 km/s, and half by those that live longer than 2.9 ps. These medians follow whichever modes still carry the heat, so more scattering can raise them.", "By frequency, in steps of 20 cm⁻¹ from zero, the shares of the heat are 33, 30, 9, 9, 10 and 5%, with 4% above 120. By branch, counted from the lowest at each wavevector, the first 6 carry 19, 22, 20, 5, 2 and 1%, and the other 21 together 31%.", "These are the 8 modes with the largest shares of the heat on this mesh of 1,210 wavevectors, each with its number of equivalent wavevectors, its frequency, speed and lifetime, and their joint share: branch 3 at q = (0, 0, 1/11), ×2, 17 cm⁻¹, 3.3 km/s, 17 ps, 3.7%; branch 3 at q = (0, 1/5, 0), ×2, 14 cm⁻¹, 2.8 km/s, 25 ps, 3.6%; branch 3 at q = (1/11, 0, 1/11), ×4, 22 cm⁻¹, 3.0 km/s, 11 ps, 3.2%; branch 3 at q = (1/11, 0, 0), ×2, 17 cm⁻¹, 3.2 km/s, 14 ps, 2.8%; branch 2 at q = (0, 1/5, 1/11), ×4, 12 cm⁻¹, 1.6 km/s, 28 ps, 2.5%; branch 2 at q = (1/11, 1/5, 0), ×4, 12 cm⁻¹, 1.7 km/s, 22 ps, 2.0%; branch 1 at q = (0, 0, 1/11), ×2, 8 cm⁻¹, 1.6 km/s, 35 ps, 1.8%; branch 1 at q = (1/11, 1/5, 1/11), ×8, 14 cm⁻¹, 1.6 km/s, 12 ps, 1.8%. The modes nearest Γ also stand for the longer waves that the mesh misses, so their shares, and those of the lowest frequencies, depend on the mesh. The four-phonon rates are sampled at random, so the lifetime and share of a mode that is scattered mostly that way can be far off.", "It would be 39% higher without four-phonon scattering, the same with one isotope of each element, and the same by relaxation times, which treat every collision as resisting the flow. Tunnelling between modes gives 32% of it, or 0.12 W/(m K), which is left out of the shares of the heat above. Our own correction for the longest sound waves, which phono3py's mesh samples poorly, gives 9% of the conductivity. In grains of 100 nm, whose walls scatter every phonon, it is 0.34 W/(m K), or 92% as much. That includes 0.12 W/(m K) of tunnelling, which was calculated again with the walls' scattering added to the modes' widths. Of the heat in those grains, tunnelling aside, half is carried below 31 cm⁻¹ and nine tenths below 94, and the lowest three branches carry 56%. With tunnelling, the conductivity within such a grain is 0.36 W/(m K) along a, 0.23 along b and 0.42 along c. Tunnelling isn't calculated again for the mean values without four-phonon scattering and with one isotope of each element, but is held at 0.12 W/(m K).", "By the fitted force constants, the lowest optical mode at Γ is 31 cm⁻¹, with 72% of its kinetic energy on Cs and 22% on Ag (21% on Ag2); and the lowest mode of the waves that double the cell, at q = (1/2, 1/2, 1/2), is 26 cm⁻¹, with 70% of its kinetic energy on Ag (36% on Ag2 and 34% on Ag1) and 21% on Cs. Under 40 cm⁻¹ the fit can be off by tens of cm⁻¹, and can hide a weak instability. A mode can be low because its atoms are heavy, so these shares needn't show which atom is held most loosely.", "At 600 K its phonons are strongly damped. Heat then also shifts their frequencies, which is left out, and can change the value by a third or more.", "A separate calculation of its harmonic spectrum, by frozen waves, found no imaginary mode at its own wavevectors."]}, "run_times": {"this_property": ["Drawing of randomly displaced supercells: 1 s on 4 vCPUs (AMD EPYC).", "r²SCAN+rVV10 single point, 156 runs: from 6 s (27 atoms, 9 k-points) to 30 s (45 atoms, 6 k-points) on 16 vCPUs, summing to 37 min.", "r²SCAN+rVV10 single point, 6 runs (27 atoms, 2×2×2 k-mesh): 30 to 33 s each on 4 vCPUs (Intel Xeon), summing to 3.1 min.", "r²SCAN DFPT permittivity and Born charges with their ground state (9 atoms, 64 k-points, further k-points of its own for the field's response): 18 s on 16 vCPUs (Intel Xeon).", "phono3py and FourPhonon, phonon Boltzmann transport with three-phonon scattering and randomly sampled four-phonon processes, after a fit of force constants to given forces (9 atoms, 1,210 three-phonon q-points): 4.0 min on 16 vCPUs (AMD EPYC).", "Together these used 11 vCPU-hours."]}}